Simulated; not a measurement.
{"formula": "ZnO", "space_group": "P6_3mc", "property": "a dopant's or impurity's charge states, levels and formation energy", "of": {"defect": "Cd on Zn's site"}, "series": ["Guests on Zn's site in ZnO (P6_3mc)", "Cd on Zn's site in different crystals"], "results": {"r²SCAN": {"method": {"name": "r²SCAN supercell at one k-point, searched from several starting structures in PBEsol, corrected for its size, and set against HSE06's band edges, with the energies of the states that are stable or nearly so from a larger supercell of 140 atoms", "program": "VASP 6.6.1 for the supercells and the alignment of the band edges, and our DFT code for the host's permittivities, gap in HSE06 and competing phases, with our own scripts for the search, the relaxations and the size correction", "known_error": "As it's run here, against 16 measured levels of s and p elements on a site (12 in Si or Ge), this method was 0.09 eV off on average, or 7% of the gap (34% at worst), where guessing mid-gap is 31% off. That passed our mark. It gave no value for 2 more. The tests of the method as it's run here weren't blind: the calculation, and our rules for which values count, were refined after results on those cases had been seen, though nothing was fitted to them. Formation energies were checked only for 8 interstitial 3d metals in Si, and were 0.43 eV (16%) from measured ones on average, and mostly too low.", "formation_energies": "They are VASP's, all lowered by 0.09 eV, which is our DFT code's difference from it on single points at a charge of 0, each with its own elements. That is because VASP's PAW files here are lighter."}, "values": {"host_band_gap_in_HSE06_eV": 2.54, "stable_charges": [0], "transition_levels": [], "formation_energy_with_fermi_level_at_valence_band_top_eV": {"0": 0.34}, "formation_energy_with_fermi_level_in_mid_gap_eV": 0.34, "growth_for_these_energies": {"favours_the_defect": "most", "chemical_potentials_from_elements_at_0_K_eV": {"Cd": -1.42, "Zn": -2.18}, "in_equilibrium_with": ["solid CdO from the Materials Project"]}}, "bader_charges": {"method": "Bader's partition of r²SCAN's density in our DFT code, on VASP's structures and spins, in units of e. They are usually much smaller than formal charges.", "by_the_cell's_charge": {"0": {"guest": 1.21, "atom_that_it_replaces": 1.29, "nearest_neighbours": [{"element": "O", "count": 4, "mean_charge": -1.27, "in_the_perfect_crystal": -1.29}]}}}, "second_code": {"method": "Our DFT code repeated the stable states in r²SCAN as single points on VASP's structures and spins, with its own PAW files and its own energies of the elements. It then searched each for a lower electronic state, with the spin free and the atoms held. The structures, the band edges, any change in a larger supercell and any hydrogen-like estimate are taken from the first calculation, so those aren't checked.", "formation_energy_from_the_elements_in_mid_gap": {"VASP_eV": 1.2, "dft_eV": 1.11, "difference_as_percent": -7.6}, "search_by_charge": {"0": "It found no state more than 0.05 eV lower."}}}, "HSE06": {"method": {"name": "HSE06 supercell at one k-point, with the atoms relaxed from where r²SCAN left them after a search in PBEsol, and corrected for its size, with r²SCAN's changes of energy in a larger supercell of 140 atoms", "program": "Our DFT code, after the semilocal runs in VASP 6.6.1, with our own scripts for the search, the relaxations and the size correction", "known_error": "As it's run here, against 18 measured levels of s and p elements on a site (13 in Si or Ge), this method was 0.08 eV off on average, or 9% of the gap (36% at worst), and mostly too high, where guessing mid-gap is 32% off. That passed our mark. The tests of the method as it's run here weren't blind: the calculation, and our rules for which values count, were refined after results on those cases had been seen, though nothing was fitted to them."}, "values": {"host_band_gap_eV": 2.54, "stable_charges": [0], "transition_levels": []}}, "DD-RSH-CAM": {"method": {"name": "DD-RSH-CAM supercell at one k-point, with the atoms relaxed from where r²SCAN left them after a search in PBEsol, and corrected for its size, with r²SCAN's changes of energy in a larger supercell of 140 atoms", "program": "Our DFT code, after the semilocal runs in VASP 6.6.1, with our own scripts for the search, the relaxations and the size correction", "known_error": "As it's run here, against 16 measured levels of s and p elements on a site (13 in Si or Ge), this method was 0.10 eV off on average, or 10% of the gap (42% at worst), and mostly too high, where guessing mid-gap is 31% off. That passed our mark. It gave no value for 2 more. The tests of the method as it's run here weren't blind: the calculation, and our rules for which values count, were refined after results on those cases had been seen, though nothing was fitted to them."}, "values": {"host_band_gap_eV": 3.94, "stable_charges": [0], "further_charges_may_be_stable": true, "transition_levels": []}}}, "agreement": "The functionals r²SCAN, HSE06 and DD-RSH-CAM agree that this defect stays neutral, with no donor or acceptor level. Further charges may be stable in DD-RSH-CAM. These results aren't independent: the hybrids start from r²SCAN's structures and spins, or from each other's, and try no other charge, and r²SCAN takes HSE06's band edges.", "formation_energy_from_the_elements_in_mid_gap": {"about": "The guest comes from its element at 0 K, and any atom that it replaces returns to its own, so no compound limits their chemical potentials. The Fermi level is in the middle of HSE06's gap, and each method has its own lowest charge there. The elements have r²SCAN's structures and magnetic orders in each method, but for weak moments and moves worth under 0.05 eV, and any change that r²SCAN found in a larger supercell is added in each. Unless it's noted otherwise, the r²SCAN and rev-vdW-DF2 values are VASP's, shifted by our DFT code's difference from it on single points in r²SCAN. The HSE06 value comes from the same code and supercells as its levels, with no dispersion forces. The rev-vdW-DF2 value comes from single points in VASP on r²SCAN's structures and spins, at each charge within 0.5 eV of the lowest in r²SCAN. HSE06's and rev-vdW-DF2's formation energies haven't been checked against measurements.", "r²SCAN": {"program": "VASP, shifted towards our DFT code", "charge": 0, "energy_eV": 1.11}, "HSE06": {"program": "our DFT code", "charge": 0, "energy_eV": 1.35, "by_charge_with_fermi_level_at_valence_band_top_eV": {"0": 1.35}}, "rev-vdW-DF2": {"program": "VASP, shifted towards our DFT code", "charge": 0, "energy_eV": 1.21}, "agreement": {"on_the_sign": "they agree", "spread_eV": 0.24, "spread_as_percent_of_the_mean_size": 20}}, "explaining_quantities": {"about": "These are for the first supercell, and the charges that came out stable, except those whose energy is only an estimate. Each functional relaxes from the last one's structure, and stops once it's predicted to gain under 8 meV more (16 in r²SCAN, after its first step), so distances may be a few hundredths of an Å off its own minimum, or still the last one's. One k-point can split bonds that should be equal, by as much as 6% for a soft centre in a narrow gap, and so a splitting of that size doesn't show a real distortion. A guest's move off its site may be false too. Orbitals are Kohn–Sham ones at the supercell's one k-point, which misses the band edges, and count from that functional's own valence-band top with no correction for the cell's charge, so they aren't transition levels. The nearest atoms needn't all be bonded.", "host_band_edges_on_r²SCAN's_structure_with_the_mean_potentials_aligned": {"r²SCAN": {"valence_band_top_eV": 0.0, "conduction_band_bottom_eV": 1.23}, "HSE06": {"valence_band_top_eV": -0.91, "conduction_band_bottom_eV": 1.63}}, "host_static_permittivity_in_r²SCAN_principal_values": [8.8, 8.8, 9.7], "r²SCAN": {"moments_and_shares": "within VASP's atomic spheres", "nearest_atoms_of_the_replaced_atom_Å": {"O": [1.97, 1.97, 1.97, 1.98]}, "by_charge": {"0": {"no_atom_moved_in_this_functional": true, "nearest_atoms_Å": {"O": [2.15, 2.15, 2.16, 2.17]}, "guest_off_its_site_Å": 0.03, "largest_move_of_a_host_atom_Å": 0.2, "the_cell's_moment_μB": 0, "highest_filled_orbital": {"eV": -0.09, "percent_on_the_guest": 1}, "lowest_empty_orbital": {"eV": 2.1, "percent_on_the_guest": 2}}}}, "HSE06": {"moments_and_shares": "Hirshfeld's and Voronoi's, in our DFT code", "nearest_atoms_of_the_replaced_atom_Å": {"O": [1.97, 1.97, 1.97, 1.98]}, "by_charge": {"0": {"nearest_atoms_Å": {"O": [2.13, 2.13, 2.13, 2.16]}, "guest_off_its_site_Å": 0.01, "largest_move_of_a_host_atom_Å": 0.18, "the_cell's_moment_μB": 0, "highest_filled_orbital": {"eV": -0.1, "percent_on_the_guest": 1}, "lowest_empty_orbital": {"eV": 3.39, "percent_on_the_guest": 2}}}}, "DD-RSH-CAM": {"moments_and_shares": "Hirshfeld's and Voronoi's, in our DFT code", "nearest_atoms_of_the_replaced_atom_Å": {"O": [1.97, 1.97, 1.97, 1.98]}, "by_charge": {"+2": {"is_settled": false, "nearest_atoms_Å": {"O": [2.06, 2.06, 2.21, 2.23]}, "guest_off_its_site_Å": 0.59, "largest_move_of_a_host_atom_Å": 0.97, "the_cell's_moment_μB": 0, "highest_filled_orbital": {"eV": -0.18, "percent_on_the_guest": 0}, "lowest_empty_orbital": {"eV": 4.46, "percent_on_the_guest": 5}}, "0": {"nearest_atoms_Å": {"O": [2.14, 2.14, 2.14, 2.16]}, "guest_off_its_site_Å": 0.01, "largest_move_of_a_host_atom_Å": 0.19, "the_cell's_moment_μB": 0, "highest_filled_orbital": {"eV": -0.11, "percent_on_the_guest": 1}, "lowest_empty_orbital": {"eV": 4.79, "percent_on_the_guest": 3}}}}}, "structure": {"host": {"relaxed_in": "r²SCAN", "relaxed_by": "our DFT code", "cell": {"a": 3.235, "c": 5.212}, "sites": [["Zn", "2b", "1/3", "2/3", 0], ["O", "2b", "1/3", "2/3", 0.3796]], "starting_structure": "a measured one from the Crystallography Open Database"}, "defect_in_r²SCAN": {"supercell_vectors_Å": [[9.706, 0.0, 0.0], [4.853, 8.406, 0.0], [0.0, 0.0, 10.423]], "the_16_nearest_atoms_from_the_guest_by_charge_Å": {"0": [["O", 1.75, -1.03, -0.71], ["O", -0.02, 2.03, -0.71], ["O", -1.77, -1.02, -0.7], ["O", -0.04, -0.02, 2.17], ["O", -0.04, -0.02, -3.22], ["Zn", 1.6, -0.97, 2.65], ["Zn", -0.04, 1.88, 2.65], ["Zn", 1.62, 2.82, 0.0], ["Zn", 1.6, -0.97, -2.66], ["Zn", 3.26, -0.01, 0.0], ["Zn", -0.04, 1.88, -2.66], ["Zn", 1.61, -2.84, 0.0], ["Zn", -1.66, 2.82, 0.0], ["Zn", -1.65, -2.83, 0.0], ["Zn", -3.28, 0.0, 0.0], ["Zn", -1.68, -0.97, 2.65]]}}}, "notes": {"on all the methods": ["Charges from +2 to −2 were calculated, in a supercell of 72 atoms whose images lie 9.7 Å apart. There, at one mean-value k-point, away from Γ, VASP relaxed 23 defect structures with PBEsol, and then, with r²SCAN, the best at each charge that the defect held. A relaxation stops, often at its first step in the second functional, once it is predicted to gain under 4 meV more in the first or 8 meV in the second (16 after its first step), and that gain is counted. One that runs out of steps may have up to 50 meV left. The size correction (after Kumagai and Oba) uses a static permittivity of 8.8 to 9.7 by axis. Of the structures in PBEsol, 4 began from random distortions, at a charge of 0. Where PBEsol left other forms near the best there, the lowest few were relaxed in r²SCAN too. That stage found no clearly lower state that is counted.", "An electron that might trap itself beside it wasn't sought.", "Only the nearest neighbours are listed, so longer bonds may be left out.", "Every value leaves out spin–orbit coupling, which in r²SCAN narrows the host's gap by 0.02 eV (2%).", "The host was relaxed with its symmetry kept. On a coarser k-mesh that both codes took, VASP's gap with the supercell's PAW files differs from our DFT code's in HSE06 by −0.058 eV (−2.3%), and in DD-RSH-CAM by −0.083 eV (−2.1%). The conduction-band bottom is set by our DFT code's gap, so depths below it from VASP's cells would change by as much against VASP's own.", "DD-RSH-CAM's share of exact exchange comes from the electronic permittivity in r²SCAN, and wasn't made self-consistent. Fitted to the screening in the random-phase approximation on r²SCAN's bands, its inverse range is 1.40 Å⁻¹.", "The search can still miss a lower structure. In 91 settled defects of a random sample, twelve further random starting structures at each charge that they held lowered the least energy at some Fermi level by over 0.1 eV in 11, in r²SCAN's first supercell. The median of those falls was 0.4 eV (17% of the gap), and the largest 1.9 eV. Counting unstable charges too, 27 of 424 states fell by over 0.1 eV. This record's values include no such further random structures.", "To scale any error here, 0.1 eV is 3.9% of this crystal's gap in HSE06. The tests and other runs of ours that the methods' notes cite mostly used earlier builds of the programs."], "on r²SCAN": ["Aligned by the mean electrostatic potential, HSE06's valence-band top lies 0.92 eV below r²SCAN's, and its conduction-band bottom 0.40 eV above r²SCAN's, whose gap is 1.23 eV with the supercell's settings. Unless it is said below, a deep level stays put while those edges move, so its depth changes by that edge's shift.", "With r²SCAN, VASP also relaxed the states that are stable or nearly so in a larger supercell, of 140 atoms whose images lie 12.4 Å apart, and corrected them likewise. That changed their energies by −0.06 eV at 0. The results include those changes, while the structures are the first cell's. Any other charge takes the change of the nearest one that was repeated. Counting from the valence-band top, the first cell alone gave no level in the gap.", "The defect is neutral at every Fermi level, with no level in the gap.", "At a charge of 0, it has 4 O at 2.16 Å, where Zn had 4 O at 1.97 Å.", "With the Fermi level at the valence-band top, the formation energy is 2.43 eV at a charge of +2. By these runs that charge is never stable, and in a larger cell the defect may not keep it.", "O₂ is taken as no richer than at 1000 K and 1 bar, and all else is at 0 K.", "HSE06 often makes so wide a gap too narrow, by a few tenths of an eV or, in the widest, by over 2 eV, so levels may lie further from one edge or both than is given, and one just inside the true gap may be missed. The edges' error also passes into the formation energies of charged states, and of those with a shallow or localised carrier.", "The chemical potentials rest on energies at 0 K in r²SCAN, by our DFT code, of the elements, the host and any competing phases, each relaxed within its symmetry and searched for lower magnetic states in small cells. Those phases were picked from lists of known and predicted crystals by earlier calculations and learned potentials' estimates, so one may have been missed. Unmeasured cells that seem to be only the host with a little of the guest weren't counted.", "The formation energy depends only on the difference between the two chemical potentials, and other pairs may give the same."], "on HSE06": ["Our DFT code then relaxed the perfect cell and two of the defect's structures in HSE06, on the same lattice. The perfect cell's atoms moved by up to 0.01 Å, which gained 0.00 eV, and the defect's structures were given the same moves beforehand. The valence-band top and the gap of 2.54 eV are HSE06's by our DFT code for the crystal's own cell, whose atoms were relaxed likewise, but on a k-mesh and with its symmetry kept. That hardly changed the gap.", "At each structure's end our DFT code searched for a lower electronic state, with the net spin free. The atoms were held in that search, so it can miss a state that is lower only once they have moved. For the states that count it found none more than 0.03 eV lower.", "With r²SCAN, VASP also relaxed the states that are stable or nearly so in a larger supercell, of 140 atoms whose images lie 12.4 Å apart, and corrected them likewise. That changed their energies by −0.06 eV at 0. HSE06 wasn't run in that cell, and its energies at those charges are given the same changes. Any other charge takes the change of the nearest one that was repeated.", "The defect is neutral at every Fermi level, with no level found in the gap. No positive state was found to be stable in the gap. No negative state was found to be stable in the gap.", "Counting from the valence-band top, the study from r²SCAN's energies, in the same gap, has no level in the gap.", "At a charge of 0, it has 4 O at 2.13 to 2.16 Å, where Zn had 4 O at 1.97 Å.", "The defect's own relaxation in HSE06 gained 0.06 eV at +2 and 0.01 eV at 0.", "HSE06 often makes so wide a gap too narrow, by a few tenths of an eV or, in the widest, by over 2 eV, so levels may lie further from one edge or both than is given, and one just inside the true gap may be missed."], "on DD-RSH-CAM": ["Our DFT code then relaxed the perfect cell and two of the defect's structures in DD-RSH-CAM, on the same lattice. The perfect cell's atoms moved by up to 0.01 Å, which gained 0.01 eV, and the defect's structures were given the same moves beforehand. The valence-band top and the gap of 3.94 eV are DD-RSH-CAM's by our DFT code for the crystal's own cell, whose atoms were relaxed likewise, but on a k-mesh and with its symmetry kept. That hardly changed the gap. DD-RSH-CAM's share of exact exchange falls from 100% at short range to 23% at long range, which is the inverse of the crystal's electronic permittivity, and is half way between at 0.3 Å.", "At a charge of +2, some of the holes are in a bond between the host's own O atoms. In DD-RSH-CAM the lowest such bond that we found in the perfect crystal, calculated likewise, has its own level (+2/0) 0.16 eV above the valence-band top. The defect's state in DD-RSH-CAM lies 0.08 eV higher than it would with such holes in such bonds far away (by that bond's energy in the first supercell), so they are taken as the host's, and that method counts no charge from +2 up. Whether a charge more positive than 0 is stable isn't known.", "At each structure's end our DFT code searched for a lower electronic state, with the net spin free. The atoms were held in that search, so it can miss a state that is lower only once they have moved. For the states that count it found none more than 0.03 eV lower.", "With r²SCAN, VASP also relaxed the states that are stable or nearly so in a larger supercell, of 140 atoms whose images lie 12.4 Å apart, and corrected them likewise. That changed their energies by −0.06 eV at 0. DD-RSH-CAM wasn't run in that cell, and its energies at those charges are given the same changes. Any other charge takes the change of the nearest one that was repeated.", "As the Fermi level rises through the gap, the defect's charge seems to go from +2 to 0. (+2/0) isn't settled, and came out 0.01 eV above the valence-band top and 3.93 eV below the conduction-band bottom. It takes more than one electron at once, and there the charge +1 lies at most 0.01 eV higher (which is what a free hole adds to the charge of 0), so the size of any negative U isn't known. No negative state was found to be stable in the gap.", "Counting from the valence-band top, the study from r²SCAN's energies, in HSE06's gap of 2.5 eV, has no level in the gap.", "At a charge of 0, it has 4 O at 2.14 Å, where Zn had 4 O at 1.97 Å. At a charge of +2, it has 4 O at 2.06 to 2.23 Å, where Zn had 4 O at 1.97 Å, and lies 0.6 Å off the site, and 2 O atoms have moved 0.9 to 1.0 Å off their sites, and two O have formed a bond of 1.48 Å.", "The defect's own relaxation in DD-RSH-CAM gained 0.13 eV at +2 and 0.01 eV at 0.", "That near the valence-band top, and at so high a charge, (+2/0) may not lie in the gap at all, given the error of the correction for the cell's size.", "In our tests on oxides of Zn, Cd or main-group metals, DD-RSH-CAM's gap was usually wider than the measured one, in nine of them by 0.7 eV on average. So this gap may be too wide, and levels may lie nearer one edge or both than is given.", "This Cd has no valence electron left to give once the defect's charge is 0, so at +2 the further holes are on the host's atoms."]}, "run_times": ["HSE06 single point, with a search for lower states, in our DFT code (72 atoms): 217 s on 8 vCPUs (AMD EPYC).", "HSE06 relaxation, with a search for lower states, in our DFT code (72 atoms): 137 s on 8 vCPUs (AMD EPYC).", "HSE06 band edges of the host in our DFT code (4 atoms): 7 s on 16 vCPUs (AMD EPYC).", "HSE06 relaxation of the host's own cell in our DFT code (4 atoms): 24 s on 8 vCPUs (Intel Xeon).", "HSE06 band edges of the host in our DFT code (4 atoms): 31 s on 8 vCPUs (Intel Xeon).", "HSE06 relaxation, with a search for lower states, in our DFT code (72 atoms): 15 s on one H200.", "HSE06 relaxation, with a search for lower states, in our DFT code (72 atoms): 16 s on one H100.", "DD-RSH-CAM single point, with a search for lower states, in our DFT code (72 atoms): 311 s on 8 vCPUs (AMD EPYC).", "DD-RSH-CAM relaxation, with a search for lower states, in our DFT code (72 atoms): 222 s on 8 vCPUs (AMD EPYC).", "DD-RSH-CAM band edges of the host in our DFT code (4 atoms): 9 s on 16 vCPUs (AMD EPYC).", "DD-RSH-CAM relaxation of the host's own cell in our DFT code (4 atoms): 46 s on 8 vCPUs (Intel Xeon).", "DD-RSH-CAM band edges of the host in our DFT code (4 atoms): 44 s on 8 vCPUs (Intel Xeon).", "DD-RSH-CAM relaxation, with a search for lower states, in our DFT code, 2 runs (72 atoms): 22 to 28 s each on one H100.", "HSE06 single point of a reference in our DFT code, 2 runs (2 atoms): 28 to 36 s each on 8 vCPUs (AMD EPYC).", "r²SCAN single point, with a search for lower states, in our DFT code, 2 runs (72 atoms): 30 to 59 s each on 8 vCPUs (AMD EPYC).", "r²SCAN single point of a reference in our DFT code, 2 runs (2 atoms): 3 to 6 s each on 8 vCPUs (AMD EPYC)."]}